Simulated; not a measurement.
{"formula": "LiNp2F8", "space_group": "C2/m", "property": "magnetic ground state among collinear orders", "method": {"name": "r²SCAN", "program": "dft", "known_error": "On compounds of Ce, Yb and the actinides in our tests, it told rightly whether a magnet has a net moment or is an antiferromagnet in 29 of 41, and gave moments to 30 of 43 that have no magnetic order."}, "notes": ["The moments are spins alone, and a site's is that within a sphere whose radius is about 0.4 of its atom's shortest bond.", "The values with spin–orbit coupling rest on a further run, with no atom moved and the spins started along c. All the others leave it out. A small change in an actinide's spin doesn't show that the coupling matters little.", "The polarisation is averaged over about 0.1 eV.", "A partly filled 5f shell has several states in r²SCAN, and a calculation can end in one that is up to 0.1 eV per atom above the lowest, with another gap and another ranking of the magnetic orders.", "The moments on neptunium are the spins alone, without the orbital moment, which opposes the spin and is usually as large or larger. The real moments on neptunium, and their order, may be quite different, or they may vanish.", "r²SCAN can give a metal moments that are too large, or that the real one lacks, and can choose the wrong order."], "caution": "Some of these results are doubtful; see the notes after them.", "values": {"magnetic_order": "ferromagnetic", "kind_of_order_is_decided_in_this_method": false, "net_moment_μB_per_formula_unit": 7.0, "magnetisation_T": 0.5, "site_moments_μB": {"Np": 3.04}, "spin_polarisation_at_fermi_level_percent": 100, "whole_band_gap_of_the_insulating_spin_eV": 6.56, "with_spin_orbit": {"sizes_of_spin_moments_μB": {"Np": 2.91}, "net_spin_moment_μB_per_formula_unit": 6.74}, "without_it_on_the_same_k_points": {"sizes_of_spin_moments_μB": {"Np": 3.04}, "net_spin_moment_μB_per_formula_unit": 7.0}, "list_of_orders_from_another_structure_or_filling": [{"order": "spins opposed in none of the Np–Np pairs at 3.77 Å, half at 3.92 Å, none at 4.46 Å and none at 6.96 Å", "energy_meV_per_magnetic_atom": -29}, {"order": "spins opposed in none of the Np–Np pairs at 3.77 Å, half at 3.92 Å, none at 4.46 Å and all at 6.96 Å", "energy_meV_per_magnetic_atom": -25}, {"order": "spins opposed in all of the Np–Np pairs at 3.77 Å, half at 3.92 Å, none at 4.46 Å and none at 6.96 Å", "energy_meV_per_magnetic_atom": -22}, {"order": "spins opposed in none of the Np–Np pairs at 3.77 Å, half at 3.92 Å, all at 4.46 Å and all at 6.96 Å", "energy_meV_per_magnetic_atom": -13.2}, {"order": "parallel spins", "energy_meV_per_magnetic_atom": 0}]}, "structure": {"cell": {"a": 7.138, "b": 10.7, "c": 4.424, "beta": 103.46}, "sites": [["Li", "2a", 0, 0, 0], ["Np", "4g", 0, 0.3237, 0], ["F", "4h", 0, 0.2607, 0.5], ["F", "4i", 0.3931, 0, 0.7191], ["F", "8j", 0.1873, 0.1371, 0.0596]], "relaxed_in": "r²SCAN", "starting_structure": "a calculated one from the Alexandria database"}, "ground_state": {"method": "r²SCAN", "program": "dft", "energy_above_hull_meV_per_atom": 54}, "notes_on_the_results": {"notes": ["By their coarse meshes of k-points, the list's energies can be several meV off.", "The magnetic order is undecided, since the lowest states are too close to rank with confidence. One of them has opposed spins and no net moment, and the values are for another. The pairs that F bridges at over 140° are Np–F–Np at 4.42 Å (146°).", "This is the lowest state found from 13 collinear starts. The list's distances and energies, per Np, are from rougher runs with fewer k-points, on the structure to which parallel spins first relaxed. With the two compared states relaxed and with the full k-points, the best other state (spins opposed in none of the pairs at 3.77 Å, half at 3.92 Å, none at 4.46 Å and all at 6.96 Å) lies 0.8 meV per Np higher. The list leaves out further states, from −11.9 up.", "Parallel spins gain 42 meV per Np by a distortion that changes the crystal's symmetry, to which an opposed order led, and the comparison allows for that. Much of that gain may come from another filling of the f orbitals, and not from the atoms' moves.", "A distortion to a lower symmetry strains the crystal by up to 0.7% and shifts atoms by up to 0.07 Å, which is averaged out in the structure that is given. Before that averaging, Np has 8 F at 2.28 to 2.39 Å.", "The list is from before parallel spins gained 42 meV per Np, so its differences hold much of that gain, and aren't couplings of the spins.", "The ground state's Fermi level lies about 0.1 eV above a gap of about 0.5 eV, with 1 electron between them for every 11 atoms, and about 0.2 eV below a gap of about 1.1 eV, with 1 hole between them for every 11 atoms. It is a half-metal, with its gap in the minority spin. r²SCAN puts the filled 5f levels of neptunium too high and the empty ones too low, which can close a gap, and then makes its magnetic order and spin polarisation unreliable. Such salts are usually insulators, so the real crystal may well have a gap."]}}